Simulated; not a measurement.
{"material": "amorphous SiO₂/largely crystalline HfO₂ with an oxide layer of 50% Rb and 50% Tb", "family": "dipole layers between amorphous silica and largely crystalline hafnia", "design": {"dopant": "Rb", "codopant": "Tb", "share": 50}, "added_cations_1e14_per_cm2": {"Rb": 3.63, "Tb": 3.63}, "method": "Learned potentials made this structure. NEP89 quenched the two films, and PET-MAD relaxed them, and then, with every mass set to 25 u, melted the middle of the stack at 5000 K, held it at 3200 K for 4.5 ps, cooled it to 1400 K in 9 ps and then to 100 K, and relaxed it. r²SCAN in our DFT code at 500 eV (PAW, Γ point, dipole correction) then relaxed it for up to 12 steps, towards 0.12 eV/Å. Atoms tagged 0 stayed where the potentials put them, and those tagged 2 moved as one body. The undoped stacks' and crystalline oxides' values were calculated beforehand in our DFT code, with the same PAW files. A threshold shift is the vacuum step of a blank, which is the same stack with a layer of HfO₂, less this stack's. The learned potential is poor for open 4f shells, so it melted Y in place of Tb, and only the DFT relaxation tells the two apart. There Tb is trivalent, with its 4f electrons held in the core, so their levels are left out of the gap.", "check_against_measurements": "This method missed its check: for six elements, differences between mean shifts were 0.32 V off, where 0.25 was allowed and predicting no change gives 0.44. That supports a large change's direction, and not its size. The other quantities are unchecked. No measured shift was compared for Rb. No measured shift was compared for Tb.", "limits": "There is no silicon channel, gate metal or fixed charge, and the layer was put at the interface by hand. The potentials have no explicit long-range electrostatics. PET-MAD's energies favour large dipoles more than r²SCAN's do, so it probably exaggerates differences between layers. The slab's free faces can set its gap. The melt's height is fixed by an assumed volume for each oxide, which the added thickness mostly repeats.", "note": "This is one small glass. Its step scatters from glass to glass by 0.6 to 1.2 V, depending on the layer, so only the mean of many is a prediction. A state's shares are as our DFT code divides it among the atoms, and another division would give other shares.", "caution": "Some of these results are doubtful; see the notes after them.", "zero_of_the_shifts": "The blank only adds HfO₂ to HfO₂, which should shift nothing, yet its vacuum step lies 0.26 ± 0.05 V from that of the stack with no layer, for an unknown cause. So the zero of these shifts is unsure by about that much, and those from the blank were mostly more negative than the measured ones.", "threshold_shift_of_all_cells_V": {"mean": -1.155, "standard_error": 0.095, "cells": 125, "mean_from_the_stack_with_no_layer": -0.887}, "r2SCAN": {"vacuum_step_hafnia_less_silica_eV": 0.663, "slab_gap_eV": 3.083, "highest_filled_state_shares": {"O": 0.95, "Si": 0.0, "Hf": 0.04, "Tb": 0.01, "Rb": 0.0}, "lowest_empty_state_shares": {"O": 0.65, "Si": 0.33, "Hf": 0.0, "Tb": 0.0, "Rb": 0.01}, "threshold_shift_V": -2.08, "largest_force_left_eV_per_angstrom": 0.132, "dopants": {"Rb": {"effective_coordination_number": 7.37, "oxygen_bond_angstrom": 2.955, "share_of_its_oxygens_on_Si": 0.63, "share_of_its_oxygens_on_Hf": 0.37}, "Tb": {"effective_coordination_number": 5.66, "oxygen_bond_angstrom": 2.277, "share_of_its_oxygens_on_Si": 0.47, "share_of_its_oxygens_on_Hf": 0.53}}, "Si_O_Si_bridges": 41, "oxygens_on_one_Si": 14, "O_O_bonds": 0}, "structure_from_the_learned_potentials": {"cell_angstrom": [10.5, 10.5, 29.0], "elements": "O O O O O O Si O O O O O Si Si O O Si O O Si O O Si Si O O O Si O Si Si O O O O O Si O O O Si O O Si Si Si O Si Si Si Si Si O O Si Si O O O O O Si O O Si O O O O O O O Hf O Hf Hf O Hf Hf Hf O Hf O O O O O O O Hf Hf O Hf Hf O O O O Hf O O O Hf O O O O Hf O O O O O Hf O O O Hf Hf Hf O Hf O O O Hf Hf O O O O O O O O O O Hf Hf O O O Hf O O Tb Rb Rb O O O Rb Rb O Tb O Tb Tb O O", "tags": "1101110100001111010000111111010101100110101000101111100111111001100000012111212122221221212121112122112121121112211121111222212211221222212111221111111111111111", "positions_angstrom": [[7.564, 2.117, 14.067], [2.635, 5.217, 12.572], [5.738, 10.232, 6.144], [5.21, 4.775, 13.223], [1.499, 6.978, 14.265], [4.216, 0.784, 10.636], [6.43, 6.566, 7.372], [6.169, 6.48, 14.984], [1.25, 0.537, 7.257], [0.655, 1.933, 5.136], [3.642, 8.702, 6.582], [6.142, 5.999, 8.894], [4.779, 1.848, 11.735], [5.137, 6.873, 9.886], [10.072, 1.311, 8.913], [8.317, 8.619, 11.614], [0.728, 7.141, 7.773], [2.175, 1.72, 9.379], [9.621, 7.134, 5.226], [8.644, 1.46, 8.111], [10.139, 5.967, 7.53], [3.02, 0.403, 5.464], [4.092, 4.779, 12.051], [9.349, 9.825, 11.949], [6.838, 6.713, 12.414], [8.684, 0.665, 11.315], [9.133, 8.015, 14.994], [0.09, 7.766, 19.468], [0.461, 9.756, 5.031], [6.751, 8.29, 12.006], [0.999, 1.764, 8.293], [4.536, 5.812, 10.904], [2.16, 6.698, 7.121], [0.84, 7.469, 9.361], [6.35, 2.021, 11.371], [4.944, 6.432, 6.658], [1.363, 0.512, 5.64], [7.886, 2.318, 9.308], [9.709, 10.1, 13.528], [7.773, 0.113, 7.885], [3.238, 0.435, 9.435], [8.379, 9.39, 5.714], [9.857, 3.456, 14.337], [7.14, 9.61, 6.772], [4.124, 10.233, 6.521], [3.674, 7.267, 7.293], [4.535, 1.378, 13.222], [10.28, 2.947, 6.121], [1.379, 8.54, 10.496], [6.468, 5.73, 13.638], [9.747, 9.503, 15.092], [7.885, 2.021, 10.937], [7.814, 4.8, 13.768], [0.056, 8.493, 7.177], [9.87, 8.713, 5.725], [1.511, 6.443, 12.761], [0.202, 9.478, 11.117], [1.978, 7.616, 11.671], [3.991, 3.27, 11.461], [0.725, 9.523, 15.797], [8.654, 3.175, 11.838], [9.252, 5.818, 6.174], [8.962, 2.128, 6.659], [5.864, 8.133, 10.606], [8.466, 3.301, 13.506], [9.746, 4.379, 5.53], [3.961, 7.389, 8.888], [6.796, 8.162, 7.435], [7.65, 5.815, 6.58], [4.055, 0.388, 8.015], [0.745, 3.134, 7.437], [2.42, 9.574, 9.778], [5.154, 6.658, 22.439], [3.399, 4.573, 19.61], [3.505, 2.642, 16.657], [9.036, 5.364, 18.64], [5.153, 2.774, 23.912], [6.812, 7.748, 19.646], [3.403, 4.07, 23.542], [5.245, 0.044, 17.869], [1.654, 2.775, 23.914], [6.905, 9.321, 23.54], [10.404, 0.291, 22.154], [6.903, 2.82, 21.958], [9.302, 3.402, 17.847], [5.156, 8.026, 23.91], [5.153, 10.466, 23.964], [8.574, 5.933, 16.758], [3.402, 2.819, 21.957], [1.837, 5.213, 18.162], [3.404, 9.32, 23.54], [3.674, 1.37, 18.22], [6.901, 4.07, 23.542], [10.338, 2.751, 19.68], [5.279, 9.284, 19.516], [5.787, 3.602, 18.706], [3.404, 0.292, 22.15], [6.982, 1.041, 18.29], [8.652, 6.656, 22.44], [10.407, 8.071, 21.953], [1.927, 3.127, 18.082], [8.783, 1.26, 20.11], [10.404, 9.318, 23.541], [1.606, 1.754, 20.351], [3.405, 5.543, 22.153], [6.257, 9.291, 13.117], [5.148, 1.696, 20.389], [1.653, 6.656, 22.438], [8.552, 3.832, 20.133], [0.442, 4.664, 19.556], [1.975, 1.468, 15.979], [8.654, 8.025, 23.911], [8.653, 10.467, 23.969], [6.997, 2.556, 19.822], [7.118, 5.807, 19.22], [3.054, 9.417, 18.091], [10.405, 2.818, 21.96], [8.814, 0.079, 18.279], [1.518, 10.439, 17.34], [3.354, 2.626, 19.85], [0.022, 9.295, 18.831], [5.155, 1.407, 22.439], [3.405, 8.07, 21.955], [1.653, 5.216, 23.965], [5.153, 5.216, 23.966], [5.005, 5.465, 18.57], [1.654, 1.406, 22.441], [8.655, 2.776, 23.915], [3.222, 6.723, 18.31], [0.247, 6.726, 18.19], [8.65, 5.216, 23.968], [6.902, 5.542, 22.152], [7.838, 8.862, 18.336], [6.907, 8.071, 21.954], [1.653, 8.025, 23.909], [6.906, 0.294, 22.152], [1.655, 10.466, 23.967], [3.489, 8.134, 19.675], [10.403, 4.07, 23.544], [0.994, 4.848, 16.324], [4.993, 6.795, 20.316], [9.101, 7.163, 20.044], [8.656, 1.408, 22.443], [10.401, 5.543, 22.154], [3.969, 4.581, 16.918], [0.188, 2.836, 16.316], [1.187, 2.621, 12.238], [6.894, 3.754, 16.246], [1.548, 7.539, 20.24], [0.057, 5.79, 12.578], [8.808, 10.378, 16.146], [3.662, 7.56, 15.659], [8.9, 5.822, 10.456], [5.766, 7.226, 17.829], [10.12, 5.973, 14.912], [0.059, 1.189, 17.997], [6.09, 0.539, 14.471], [7.272, 7.783, 16.324], [5.101, 1.629, 16.158], [5.787, 9.59, 16.242]]}, "structure_after_r2SCAN": {"cell_angstrom": [10.5, 10.5, 29.0], "elements": "O O O O O O Si O O O O O Si Si O O Si O O Si O O Si Si O O O Si O Si Si O O O O O Si O O O Si O O Si Si Si O Si Si Si Si Si O O Si Si O O O O O Si O O Si O O O O O O O Hf O Hf Hf O Hf Hf Hf O Hf O O O O O O O Hf Hf O Hf Hf O O O O Hf O O O Hf O O O O Hf O O O O O Hf O O O Hf Hf Hf O Hf O O O Hf Hf O O O O O O O O O O Hf Hf O O O Hf O O Tb Rb Rb O O O Rb Rb O Tb O Tb Tb O O", "tags": "1101110100001111010000111111010101100110101000101111100111111001100000012111212122221221212121112122112121121112211121111222212211221222212111221111111111111111", "positions_angstrom": [[7.629, 1.996, 13.949], [2.713, 5.217, 12.623], [5.738, 10.232, 6.144], [5.318, 4.546, 12.976], [1.366, 6.93, 14.151], [4.178, 0.663, 10.645], [6.43, 6.566, 7.372], [6.102, 6.344, 14.711], [1.25, 0.537, 7.257], [0.655, 1.933, 5.136], [3.642, 8.702, 6.582], [6.142, 5.999, 8.894], [4.756, 1.76, 11.705], [5.09, 6.799, 9.889], [10.069, 1.314, 8.903], [8.297, 8.489, 11.438], [0.728, 7.141, 7.773], [2.181, 1.698, 9.364], [9.621, 7.134, 5.226], [8.644, 1.46, 8.111], [10.139, 5.967, 7.53], [3.02, 0.403, 5.464], [4.055, 4.647, 11.969], [9.26, 9.735, 11.804], [6.904, 6.52, 12.195], [8.54, 0.53, 11.134], [9.064, 7.867, 14.742], [-0.275, 7.504, 19.591], [0.461, 9.756, 5.031], [6.775, 8.13, 11.942], [0.999, 1.764, 8.293], [4.449, 5.644, 10.766], [2.16, 6.698, 7.121], [0.824, 7.428, 9.354], [6.286, 2.012, 11.249], [4.944, 6.432, 6.658], [1.363, 0.512, 5.64], [7.848, 2.337, 9.233], [9.571, 10.041, 13.377], [7.773, 0.113, 7.885], [3.214, 0.396, 9.418], [8.379, 9.39, 5.714], [9.956, 3.32, 14.086], [7.14, 9.61, 6.772], [4.124, 10.233, 6.521], [3.674, 7.267, 7.293], [4.591, 1.236, 13.182], [10.28, 2.947, 6.121], [1.37, 8.502, 10.471], [6.51, 5.554, 13.43], [9.594, 9.372, 14.92], [7.825, 1.949, 10.84], [7.876, 4.664, 13.638], [0.056, 8.493, 7.177], [9.87, 8.713, 5.725], [1.512, 6.383, 12.662], [0.182, 9.447, 11.062], [2.031, 7.597, 11.62], [3.855, 3.12, 11.447], [0.546, 9.566, 15.623], [8.659, 3.053, 11.702], [9.252, 5.818, 6.174], [8.962, 2.128, 6.659], [5.751, 8.068, 10.64], [8.528, 3.163, 13.357], [9.746, 4.379, 5.53], [3.961, 7.389, 8.888], [6.796, 8.162, 7.435], [7.65, 5.815, 6.58], [4.055, 0.388, 8.015], [0.745, 3.134, 7.437], [2.371, 9.545, 9.708], [4.898, 6.341, 22.125], [3.126, 4.398, 19.336], [3.496, 2.555, 16.406], [8.783, 5.116, 18.368], [4.897, 2.457, 23.598], [6.538, 7.408, 19.357], [3.147, 3.753, 23.228], [5.09, -0.124, 17.754], [1.398, 2.457, 23.6], [6.649, 9.004, 23.226], [10.148, -0.026, 21.84], [6.647, 2.503, 21.644], [9.083, 3.153, 17.586], [4.9, 7.709, 23.596], [4.897, 10.149, 23.65], [8.403, 5.772, 16.508], [3.146, 2.502, 21.643], [1.523, 5.145, 18.086], [3.148, 9.003, 23.226], [3.366, 1.065, 17.871], [6.645, 3.753, 23.228], [10.071, 2.476, 19.464], [5.02, 8.981, 19.256], [5.258, 3.207, 18.444], [3.148, -0.025, 21.836], [6.844, 0.805, 18.084], [8.396, 6.339, 22.126], [10.151, 7.753, 21.639], [1.855, 3.023, 17.728], [8.538, 1.006, 19.884], [10.148, 9.001, 23.227], [1.4, 1.536, 20.015], [3.149, 5.226, 21.839], [6.352, 9.073, 13.13], [4.895, 1.318, 20.049], [1.397, 6.339, 22.124], [8.273, 3.558, 19.864], [0.166, 4.361, 19.341], [1.966, 1.462, 15.576], [8.398, 7.708, 23.597], [8.397, 10.15, 23.655], [6.722, 2.329, 19.522], [6.807, 5.4, 18.846], [2.635, 9.164, 17.981], [10.149, 2.501, 21.646], [8.692, -0.242, 18.163], [1.556, 10.516, 17.054], [3.162, 2.426, 19.528], [-0.439, 9.041, 19.078], [4.899, 1.09, 22.125], [3.149, 7.752, 21.641], [1.397, 4.899, 23.651], [4.897, 4.899, 23.652], [4.746, 5.221, 18.225], [1.398, 1.089, 22.128], [8.399, 2.458, 23.601], [3.013, 6.533, 18.0], [-0.144, 6.57, 18.177], [8.394, 4.899, 23.654], [6.646, 5.225, 21.838], [7.582, 8.624, 18.161], [6.651, 7.754, 21.64], [1.397, 7.707, 23.595], [6.65, -0.023, 21.838], [1.399, 10.148, 23.653], [3.222, 7.886, 19.44], [10.147, 3.753, 23.23], [0.738, 4.838, 16.237], [4.741, 6.509, 20.01], [8.682, 6.768, 19.942], [8.4, 1.09, 22.129], [10.145, 5.225, 21.84], [3.99, 4.466, 16.447], [0.119, 2.766, 16.131], [1.465, 1.673, 12.674], [6.75, 3.656, 16.025], [1.311, 7.05, 20.033], [0.098, 5.726, 12.33], [8.501, 10.077, 15.941], [3.6, 7.372, 15.429], [8.936, 5.603, 10.329], [5.59, 6.978, 17.527], [9.995, 5.846, 14.682], [-0.082, 0.93, 17.752], [6.172, 0.373, 14.468], [7.148, 7.672, 16.091], [5.078, 1.489, 16.035], [5.561, 9.415, 16.124]]}, "notes_on_the_results": {"known_limit": "Where our DFT code holds a lanthanide's 4f shell in the core, it uses pslibrary's PAW files with an added f projector. That projector was set by agreement with VASP, so a repeat in VASP isn't wholly independent. "}, "run_times": ["melt and quench of 2 cells with the learned potential PET-MAD, 64 runs (160 atoms): 2,003 to 4,885 s each on 4 vCPUs (AMD EPYC, Intel Xeon).", "r²SCAN relaxation in our DFT code, 125 runs (160 atoms): 117 to 984 s each on 16 vCPUs (AMD EPYC, Intel Xeon).", "HSE06 single point in our DFT code, 4 runs (160 atoms): 508 to 634 s each on 16 vCPUs (AMD EPYC)."]}